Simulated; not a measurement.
{"formula": "Rb3UI2Cl6", "space_group": "C2/m", "property": "magnetic ground state among collinear orders", "method": {"name": "r²SCAN+U (U = 1 eV on uranium)", "program": "dft", "known_error": "On oxides and halides of Ce and uranium we have tested it on only two measured magnets, which are too few to give its error."}, "notes": ["The moments are spins alone, and a site's is that within a sphere whose radius is about 0.4 of its atom's shortest bond.", "A label such as Cl1 counts that element's sites, in the structure's order.", "The values with spin–orbit coupling rest on a further run, with no atom moved and the spins started along c. All the others leave it out. A small change in an actinide's spin doesn't show that the coupling matters little.", "The moments on uranium are the spins alone, without the orbital moment, which opposes the spin and is usually as large or larger. The real moments on uranium, and their order, may be quite different, or they may vanish.", "The ground state's two gaps alone don't show whether spin–orbit coupling has inverted the bands.", "In our tests on UO₂, CeO₂ and CeF₃, the gap in r²SCAN+U was about 1 to 3 eV too narrow (against the measured gaps in Chen and Kaltsoyannis, J. Phys. Chem. C 126, 11426, 2022; Lukens et al., Chemical Science, 2023; and Itoh et al., Journal of Luminescence, 2009).", "With spin–orbit coupling a gap in r²SCAN+U is usually too narrow, unless the bands are inverted, so it needn't be nearer the real one than the gap without."], "caution": "Some of these results are doubtful; see the notes after them.", "structure": {"cell": {"a": 17.856, "b": 9.263, "c": 5.801, "beta": 90.07}, "sites": [["Rb", "2a", 0, 0, 0], ["Rb", "4f", 0.25, 0.25, 0.5], ["U", "2d", 0, 0.5, 0.5], ["I", "4i", 0.1983, 0, 0.9627], ["Cl", "4i", 0.3845, 0, 0.2495], ["Cl", "8j", 0.0633, 0.302, 0.2644]], "relaxed_in": "r²SCAN+U (U = 1 eV on uranium)", "starting_structure": "a calculated one from the Alexandria database"}, "values": {"magnetic_order": "ferromagnetic", "kind_of_order_is_decided_in_this_method": false, "net_moment_μB_per_formula_unit": 1.0, "magnetisation_T": 0.024, "site_moments_μB": {"U": 1.17, "Cl1": -0.05, "Cl2": -0.04}, "with_spin_orbit": {"sizes_of_spin_moments_μB": {"U": 1.07}, "net_spin_moment_μB_per_formula_unit": 0.93}, "without_it_on_the_same_k_points": {"sizes_of_spin_moments_μB": {"U": 1.17}, "net_spin_moment_μB_per_formula_unit": 1.0}}, "ground_state": {"method": "r²SCAN+U", "program": "dft", "energy_above_hull_meV_per_atom": 86}, "notes_on_the_results": {"notes": ["The lowest orders that were compared lie within 1 meV per magnetic atom of each other, so in this method the crystal would order only below about 10 K, if at all, unless other pairs of spins couple more strongly.", "The magnetic order is undecided, since the lowest states are too close to rank with confidence. One of them has opposed spins and no net moment, and the values are for another.", "This is the lowest state found from seven collinear starts. With the full k-points, and relaxed only where that promised a gain, the best other state, in which the share of U–U pairs that are opposed is all at 5.80 Å, none at 9.26 Å and none at 10.06 Å, lies within 0.1 meV per U of it.", "The electrons with a U may settle in several states, and this is the lowest that a search found in this cell."]}}